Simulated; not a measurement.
{"formula": "CsCu2F5", "space_group": "P2_1/c", "property": "refractive index and optical absorption", "method": {"name": "r²SCAN by independent particles, moved to HSE06's gap, without excitons, local fields, phonons or spin–orbit coupling", "program": "dft", "known_error": "We have no test on magnets, and in our tests on 54 other crystals with direct gaps over 1.2 eV, it missed the refractive index measured below the gap by 3% on average."}, "notes": ["The onsets share the error of HSE06's gap. In our tests on 44 magnetic insulators of 3d metals, HSE06 missed the measured gap, mostly an edge of absorption, by 0.7 eV on average, and was usually too wide.", "Coordinates of k are in the reciprocal axes of the conventional cell.", "The remaining notes are on the crystal's structure and ground state.", "r²SCAN can choose the wrong magnetic order, or give one to a crystal that really has none."], "caution": "Some of these results are doubtful; see the notes after them.", "structure": {"cell": {"a": 7.119, "b": 7.397, "c": 11.051, "beta": 122.18}, "sites": [["Cs", "4e", 0.1243, 0.0273, 0.3808], ["Cu", "2a", 0, 0, 0], ["Cu", "2b", 0.5, 0, 0], ["Cu", "4e", 0.4973, 0.2302, 0.7613], ["F", "4e", 0.1906, 0.0278, 0.9292], ["F", "4e", 0.195, 0.2206, 0.1537], ["F", "4e", 0.1972, 0.6742, 0.645], ["F", "4e", 0.4247, 0.5238, 0.2488], ["F", "4e", 0.4785, 0.7465, 0.5261]], "relaxed_in": "r²SCAN", "starting_structure": "a measured one from the Crystallography Open Database"}, "values": {"refractive_index_at_long_wavelengths": 1.56, "electronic_permittivity": 2.43, "refractive_index_at_589_nm": 1.58, "refractive_index_at_589_nm_by_polarisation": {"at 4° from c": 1.51, "along b": 1.6, "nearly perpendicular to the bc plane": 1.62}, "birefringence_at_long_wavelengths": 0.097, "birefringence_at_589_nm": 0.112, "abbe_number": 37, "onset_of_direct_absorption_at_1_per_μm_eV": 4.55, "onset_above_band_gap_eV": 0.02, "onset_of_direct_absorption_at_10_per_μm_eV": 4.56, "direct_absorption_at_589_nm_per_μm": 0, "efficiency_of_an_ideal_solar_cell_0.5_μm_thick_by_direct_absorption_percent": 0.0}, "ground_state": {"method": "r²SCAN", "program": "dft", "energy_above_hull_meV_per_atom": 0, "magnetic_order": "antiferromagnetic"}, "notes_on_the_results": {"notes": ["Every transition is moved up by 3.24 eV, which makes the least direct gap 4.55 eV, as in HSE06. That is also its band gap, to within 0.02 eV.", "The transition across r²SCAN's least direct gap, at a point near k = (0.47, 0.33, −0.67), is weak: its Kane energy 2|p|²/m is 0.03 eV, as a mean over polarisations. No transition at that point up to 3.0 eV higher has a mean Kane energy of 1 eV. But absorption is strong just above that gap, so the transition across the least direct gap doesn't describe the edge.", "Some polarisation reaches 1 per μm at 4.55 eV, and at 5.19 eV all of them do, a spread of 0.64 eV. The first polarisation lies at 47° from a and the last at 16° from a, 63° apart. In between, the strongest absorption falls back to 0.28 per μm, at 4.89 eV.", "Up to 12 eV, the mean ε₂, smoothed by 0.1 eV, has peaks of 1.3 at 4.7 eV, 1.3 at 5.9 eV, 0.83 at 8.2 eV and 0.94 at 9.2 eV.", "The shift exceeds the gap that it corrects, so the strength of the absorption near the edge is uncertain. Where that absorption is strong, the index is uncertain too, even at long wavelengths. In a magnet one shift for all transitions is crude, and those within an ion's own shell, which colour many such crystals, are missing.", "The remaining notes are on the crystal's structure and ground state.", "Without a U, the gap in r²SCAN of a compound with moments on an open d shell can be several times too narrow."]}, "run_times": {"this_property": ["HSE06 single point with band energies (32 atoms, 18 k-points, bands at 9 k-points, spin-polarised): 95 s on 32 vCPUs (AMD EPYC).", "r²SCAN single point with independent-particle optics (32 atoms, 90 k-points, 266 bands, k·p interpolation between the k-points, spin-polarised): 2.8 min on 16 vCPUs (AMD EPYC).", "r²SCAN single point with independent-particle optics (32 atoms, 90 k-points, 1 k-point for the optics, 42 empty bands, spin-polarised): 1.9 min on 16 vCPUs (AMD EPYC).", "Together these used 2.1 vCPU-hours."]}}